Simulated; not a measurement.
{"formula": "Ba3Ag2Ga2", "space_group": "C2/m", "property": "plasma frequency and Fermi velocity", "method": {"name": "r²SCAN", "program": "The DFT code and BoltzTraP2 26.3.1", "known_error": "In our tests on 28 metals, its plasma frequencies missed the measured ones by 13% in the median and were mostly too high, most of all in the magnets Fe and FeSn, at 1.7 and 2.6 times the measured."}, "notes": ["BoltzTraP2 interpolated the bands from 1825 irreducible k-points. The sums over the Fermi surface are at 300 K, without spin–orbit coupling. The plasma frequency is Drude's, unscreened. All electrons are taken to have one mean free path λ, which isn't calculated. Correlations that make electrons heavier are left out."], "values": {"plasma_frequency_eV": 2.75, "rms_fermi_velocity_1e5_m_per_s": 3.33, "resistivity_times_mean_free_path_1e-16_ohm_m2": 23.6, "lowest_plasma_frequency_eV": 2.08, "highest_plasma_frequency_eV": 3.27, "resistivity_times_mean_free_path_along_best_axis_1e-16_ohm_m2": 18.2, "resistivity_times_mean_free_path_along_worst_axis_1e-16_ohm_m2": 37.5}, "structure": {"cell": {"a": 12.538, "b": 4.463, "c": 9.02, "beta": 112.38}, "sites": [["Ba", "2a", 0, 0, 0], ["Ba", "4i", 0.1795, 0, 0.6439], ["Ag", "4i", 0.4871, 0, 0.6707], ["Ga", "4i", 0.2994, 0, 0.0556]], "relaxed_in": "r²SCAN", "starting_structure": "a calculated one from the Alexandria database"}, "ground_state": {"method": "r²SCAN", "program": "dft", "energy_above_hull_meV_per_atom": 53, "magnetic_order": "none"}, "notes_on_the_results": {"notes": ["The plasma frequency is 3.27 eV at 22° from [101], 2.78 along b and 2.08 at 2° from [10−1], with a root mean square of 2.75. On their own k-mesh, these sums have 0.87 states per eV and atom at the Fermi level.", "The resistivity times λ is 18.2 × 10⁻¹⁶ Ω m² at 21° from the normal to the ab plane, 22.0 along b and 37.5 at 7° from [10−1], with a harmonic mean of 23.6."]}, "run_times": {"this_property": ["r²SCAN single point with band energies, 7 runs (7 atoms, 240 k-points): from 11 s (bands at 262 k-points) to 38 s (bands at 1,825 k-points) on 16 vCPUs (AMD EPYC), summing to 2.3 min.", "BoltzTraP2, band interpolation and Boltzmann transport, 4 runs (7 atoms, 4 bands): from 2 s (104 irreducible k-points) to 12 s (1,825 irreducible k-points) on 4 vCPUs (Intel Xeon), summing to 21 s.", "Together these used 38 vCPU-minutes."]}}